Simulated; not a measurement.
{"formula": "ScMn6Ge6", "space_group": "Immm", "property": "orbital make-up of the electronic states", "method": {"name": "r²SCAN, with Löwdin's projections of the states", "program": "our DFT code", "known_error": "In our tests on 61 crystals, our DFT code and VASP agreed within 0.05 eV on a centre and 1 point on a share nine times in ten, but another choice of orbitals often changes a share by 10 to 60% of itself, and typically moves a centre by 0.1 eV, or by 0.3 for an early metal's d and 0.7 for a metal's p."}, "notes": ["Our DFT code projects the states on free atoms' orbitals, made orthogonal by Löwdin's method, and our own script averages over energy, so counts and shares are approximate.", "A shell's centre is the mean energy of the middle 80% of its filled states, over all its element's atoms, and its marks are the means around their 10% and 90% points. Its count includes its share of the bonds, so a formally empty shell has one too.", "Energies are from the Fermi level, and states are counted down to −12 eV, or −17 for Sc 3d, Ge 4s and Ge 4p. A shell may have gaps between its marks, so its centre is a mean and needn't be a level. Weight in a distant band can pull a mark far out, and the centre too.", "Densities of states are of both spins, and are converged to about 5%, except beside narrow peaks and in dips. Those at the Fermi level are averaged over about 0.1 eV, so beside a steep edge they take in its tail.", "The rest of the states lies in shells that aren't named, such as most elements' outer s, or in no orbital, as between the atoms. Most metals' empty p shells aren't projected on, so their neighbours' counts and shares take in part of that weight.", "The d shell of Sc is wide enough to take in part of the neighbours' states, so its weight in the filled states and at the Fermi level can be too high.", "The remaining notes are on the crystal's structure and ground state.", "r²SCAN can give a metal moments that are too large, or that the real one lacks, and can choose the wrong order."], "caution": "The crystal's structure or ground state is in some doubt; see the notes after the results.", "structure": {"cell": {"a": 5.119, "b": 8.103, "c": 8.856}, "sites": [["Sc", "2a", 0, 0, 0], ["Mn", "4h", 0, 0.2455, 0.5], ["Mn", "8k", 0.25, 0.25, 0.25], ["Ge", "4g", 0, 0.3395, 0], ["Ge", "4i", 0, 0, 0.3312], ["Ge", "4j", 0.5, 0, 0.1617]], "relaxed_in": "r²SCAN", "starting_structure": "a calculated one from the Alexandria database"}, "values": {"filled_shells": {"Sc 3d": {"electrons_per_atom": 2.0, "centre_eV": -2.39, "lower_mark_eV": -7.3, "upper_mark_eV": -0.4}, "Mn 3d": {"electrons_per_atom": 5.9, "centre_eV": -2.16, "lower_mark_eV": -4.4, "upper_mark_eV": -0.7}, "Ge 4s": {"electrons_per_atom": 1.4, "centre_eV": -9.09, "lower_mark_eV": -11.6, "upper_mark_eV": -4.4}, "Ge 4p": {"electrons_per_atom": 3.0, "centre_eV": -3.69, "lower_mark_eV": -7.6, "upper_mark_eV": -1.2}}, "states_at_the_fermi_level_per_eV_per_atom": 0.4, "mean_states_per_eV_per_atom_in_ranges_from_the_fermi_level": {"−1.5 to 0 eV": 0.87, "−0.3 to 0 eV": 0.4, "0 to 0.3 eV": 0.43, "0 to 1.5 eV": 0.53}, "shares_at_the_fermi_level_percent": {"Mn 3d": 65, "Ge 4p": 17, "Sc 3d": 10, "Ge 4s": 3, "the rest": 5}, "states_at_the_fermi_level_per_eV_per_atom_of_its_element": {"Sc 3d": 0.54, "Mn 3d": 0.55, "Ge 4s": 0.026, "Ge 4p": 0.15}}, "ground_state": {"method": "r²SCAN", "program": "our DFT code", "energy_above_hull_meV_per_atom": 20, "magnetic_order": "ferromagnetic", "kind_of_order_is_decided_in_this_method": false}, "notes_on_the_results": {"notes": ["Within 1.5 eV of the Fermi level the density of states, per eV and atom and averaged over about 0.1 eV, is highest (1.54) at −1.40 eV. It stays above half of that from −2.18 to −0.73 eV, which reaches beyond those 1.5 eV. Within 1.5 eV of the Fermi level it is lowest (0.25) at +0.40 eV.", "The remaining notes are on the crystal's structure and ground state.", "Another structure of this formula, a measured one (COD 1521310) in space group P6/mmm, lies 18 meV per atom below the crystal.", "The magnetic order is undecided, since the lowest states are too close to rank with confidence."]}, "run_times": {"this_property": ["Our DFT code, r²SCAN single point with density of states (13 atoms, 8×8×8 k-mesh, 15×15×15 k-mesh for the density of states, spin-polarised): 95 s on 16 vCPUs (AMD EPYC)."]}}